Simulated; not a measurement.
{"series": "Permittivity and gap: perovskite AZrO₃ with 2 Gd for A and 1 A vacancy in 8 formula units, in the lowest arrangement found, stress-free", "what_changes": "A", "about": "These values are gathered from the members' own records, and the series may have further members that aren't given here. A pair of members is compared in the methods that have both. The methods disagree on it if two put it in opposite orders, each by more than any stated margin, and it's otherwise too close to tell if one is within that margin. Signs are counted likewise. A percentage is null where the mean size is within the margin. Agreement between methods doesn't show that they're right.", "quantities": [{"quantity": "1000 over the mean static permittivity", "methods_and_checks": ["DFT in VASP at 0 K, in small ordered cells, from structures that the learned potential PET-MAD proposed. Each functional has its own relaxations. A ferroelectric cell's permittivity is that of one frozen domain. So a dopant or strain that makes it more polar can lower it here, and yet raise it at room temperature, by bringing the Curie point nearer. No such permittivity has a check against measurements. Of the checks against measurements that bear on such cells, r²SCAN+rVV10 passed 2 and missed 1, as the members' records say. It missed the check of changes with doping and alloying. A doped cell is one arrangement in one shape of cell, either of which can decide the sign of a change."], "members": [{"member": "Ba", "note": "As the cell repeats, its added Gd atoms form endless rows of sites under 4 Å apart. By formal charges, its ions' shifts give a polarisation in µC/cm² of 18.2 in r²SCAN+rVV10, 19.7 in PBEsol and 19.7 in the LDA. Its own record lists a doubt.", "r²SCAN+rVV10": 32.3, "PBEsol": 30.7, "LDA": 33.7}, {"member": "Sr", "note": "As the cell repeats, its added Gd atoms form endless rows of sites under 4 Å apart. By formal charges, its ions' shifts give a polarisation in µC/cm² of 12.3 in r²SCAN+rVV10, 13 in PBEsol and 13.2 in the LDA. Its own record lists a doubt.", "r²SCAN+rVV10": 34.9, "PBEsol": 33.2, "LDA": 37.2}], "agreement": {"margin": 0.5, "all methods": {"on_each_member's_sign": {"agree": 2, "disagree": 0}, "on_each_pair's_order": {"agree": 1, "disagree": 0}}, "PBEsol against r²SCAN+rVV10": {"on_each_member's_sign": {"agree": 2, "disagree": 0}, "on_each_pair's_order": {"agree": 1, "disagree": 0}, "mean_difference": -1.65, "mean_absolute_difference_as_percent_of_the_mean_size": 4.9, "mean_absolute_difference_in_changes_between_members_as_percent_of_their_mean_size": 3.8}, "LDA against r²SCAN+rVV10": {"on_each_member's_sign": {"agree": 2, "disagree": 0}, "on_each_pair's_order": {"agree": 1, "disagree": 0}, "mean_difference": 1.85, "mean_absolute_difference_as_percent_of_the_mean_size": 5.5, "mean_absolute_difference_in_changes_between_members_as_percent_of_their_mean_size": 34.6}}}, {"quantity": "the permittivity between fields of ±1 MV/cm along the most polarisable axis", "methods_and_checks": ["DFT in VASP at 0 K, in small ordered cells, from structures that the learned potential PET-MAD proposed. Each functional has its own relaxations. For such cells it has no check against measurements. A doped cell is one arrangement in one shape of cell, either of which can decide the sign of a change."], "members": [{"member": "Ba", "note": "As the cell repeats, its added Gd atoms form endless rows of sites under 4 Å apart. Its own record lists a doubt.", "r²SCAN+rVV10": 32.9, "PBEsol": 34.9, "LDA": 31.6}, {"member": "Sr", "note": "As the cell repeats, its added Gd atoms form endless rows of sites under 4 Å apart. Its own record lists a doubt.", "r²SCAN+rVV10": 31.6, "PBEsol": 32.5, "LDA": 29.1}], "agreement": {"margin": 0.9, "all methods": {"on_each_member's_sign": {"agree": 2, "disagree": 0}, "on_each_pair's_order": {"agree": 1, "disagree": 0}}, "PBEsol against r²SCAN+rVV10": {"on_each_member's_sign": {"agree": 2, "disagree": 0}, "on_each_pair's_order": {"agree": 1, "disagree": 0}, "mean_difference": 1.45, "mean_absolute_difference_as_percent_of_the_mean_size": 4.5, "mean_absolute_difference_in_changes_between_members_as_percent_of_their_mean_size": 84.6}, "LDA against r²SCAN+rVV10": {"on_each_member's_sign": {"agree": 2, "disagree": 0}, "on_each_pair's_order": {"agree": 1, "disagree": 0}, "mean_difference": -1.9, "mean_absolute_difference_as_percent_of_the_mean_size": 5.9, "mean_absolute_difference_in_changes_between_members_as_percent_of_their_mean_size": 92.3}}}, {"quantity": "the gap, in eV", "methods_and_checks": ["DFT in VASP at 0 K, in small ordered cells, from structures that the learned potential PET-MAD proposed. Each functional has its own relaxations, but for the hybrids and any G₀W₀, which are on the r²SCAN+rVV10 structures. Of the checks against measurements that bear on such cells, HSE06 passed 1 and missed none, as the members' records say. A doped cell is one arrangement in one shape of cell, either of which can decide the sign of a change."], "members": [{"member": "Ba", "note": "As the cell repeats, its added Gd atoms form endless rows of sites under 4 Å apart. Its own record lists a doubt.", "r²SCAN+rVV10": 4.04, "PBEsol": 3.52, "LDA": 3.53, "HSE06": 5.08, "dielectric-dependent hybrid": 5.43}, {"member": "Sr", "note": "As the cell repeats, its added Gd atoms form endless rows of sites under 4 Å apart. Its own record lists a doubt.", "r²SCAN+rVV10": 4.37, "PBEsol": 3.81, "LDA": 3.83, "HSE06": 5.45, "dielectric-dependent hybrid": 5.86}], "agreement": {"margin": 0.02, "all methods": {"on_each_member's_sign": {"agree": 2, "disagree": 0}, "on_each_pair's_order": {"agree": 1, "disagree": 0}}, "PBEsol against r²SCAN+rVV10": {"on_each_member's_sign": {"agree": 2, "disagree": 0}, "on_each_pair's_order": {"agree": 1, "disagree": 0}, "mean_difference": -0.54, "mean_absolute_difference_as_percent_of_the_mean_size": 12.8, "mean_absolute_difference_in_changes_between_members_as_percent_of_their_mean_size": 12.1}, "LDA against r²SCAN+rVV10": {"on_each_member's_sign": {"agree": 2, "disagree": 0}, "on_each_pair's_order": {"agree": 1, "disagree": 0}, "mean_difference": -0.525, "mean_absolute_difference_as_percent_of_the_mean_size": 12.5, "mean_absolute_difference_in_changes_between_members_as_percent_of_their_mean_size": 9.1}, "HSE06 against r²SCAN+rVV10": {"on_each_member's_sign": {"agree": 2, "disagree": 0}, "on_each_pair's_order": {"agree": 1, "disagree": 0}, "mean_difference": 1.06, "mean_absolute_difference_as_percent_of_the_mean_size": 25.2, "mean_absolute_difference_in_changes_between_members_as_percent_of_their_mean_size": 12.1}, "dielectric-dependent hybrid against r²SCAN+rVV10": {"on_each_member's_sign": {"agree": 2, "disagree": 0}, "on_each_pair's_order": {"agree": 1, "disagree": 0}, "mean_difference": 1.44, "mean_absolute_difference_as_percent_of_the_mean_size": 34.2, "mean_absolute_difference_in_changes_between_members_as_percent_of_their_mean_size": 30.3}}}]}